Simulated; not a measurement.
{"formula": "Sr3OS2", "space_group": "P-3m1", "property": "band gap", "method": {"name": "HSE06, without phonons or spin–orbit coupling, but for the values that name the coupling", "program": "dft", "known_error": "In our tests on 150 semiconductors to which it gave 1 to 4 eV, HSE06 missed the measured gap by 0.3 eV on average, and was up to about 1 eV too narrow in ionic ones."}, "values": {"band_gap_eV": 3.47, "gap_type": "indirect", "valence_top_at": "Γ", "conduction_bottom_at": "M", "least_direct_gap_eV": 3.95, "least_direct_gap_at": "M", "band_gap_with_spin_orbit_eV": 3.44}, "structure": {"cell": {"a": 4.052, "c": 10.024}, "sites": [["Sr", "1a", 0, 0, 0], ["Sr", "2d", "1/3", "2/3", 0.361], ["O", "1b", 0, 0, 0.5], ["S", "2d", "1/3", "2/3", 0.8193]], "relaxed_in": "r²SCAN", "starting_structure": "a calculated one from the Open Quantum Materials Database"}, "ground_state": {"method": "r²SCAN", "program": "dft", "energy_above_hull_meV_per_atom": 103, "band_gap_eV": 2.86, "magnetic_order": "none"}, "notes_on_the_results": {"notes": ["The gap with spin–orbit coupling is HSE06's, less the 0.03 eV that the coupling takes from the gap in r²SCAN on this structure."]}, "run_times": {"this_property": ["HSE06 single point (6 atoms, 72 k-points): 9 s on 16 vCPUs (AMD EPYC).", "r²SCAN+SOC single point with band energies (6 atoms, 72 k-points, with a search for the band edges over many further k-points): 7 s on 16 vCPUs (AMD EPYC).", "Together these used 4.3 vCPU-minutes.", "Of these, the runs added for a study of the band edges with spin–orbit coupling (methods run: r²SCAN+SOC) used 1.9 vCPU-minutes.", "A calculation may also rest on runs that weren't added for it."]}}